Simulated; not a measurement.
{"formula": "Zr2VZn", "space_group": "P4/mmm", "property": "orbital make-up of the electronic states", "method": {"name": "r²SCAN, with Löwdin's projections of the states", "program": "our DFT code", "known_error": "In our tests on 61 crystals, our DFT code and VASP agreed within 0.05 eV on a centre and 1 point on a share nine times in ten, but another choice of orbitals often changes a share by 10 to 60% of itself, and typically moves a centre by 0.1 eV, or by 0.3 for an early metal's d and 0.7 for a metal's p."}, "notes": ["Our DFT code projects the states on free atoms' orbitals, made orthogonal by Löwdin's method, and our own script averages over energy, so counts and shares are approximate.", "A shell's centre is the mean energy of the middle 80% of its filled states, over all its element's atoms, and its marks are the means around their 10% and 90% points. Its count includes its share of the bonds, so a formally empty shell has one too.", "In our tests against measurement (in arXiv:1505.05245 and arXiv:2007.11150), r²SCAN put the d states of Zn and Cd 1.6 to 3.2 eV too high.", "Energies are from the Fermi level, and states are counted down to −17 eV. A shell may have gaps between its marks, so its centre is a mean and needn't be a level. Weight in a distant band can pull a mark far out, and the centre too.", "Densities of states are of both spins, and are converged to about 5%, except beside narrow peaks and in dips. Those at the Fermi level are averaged over about 0.1 eV, so beside a steep edge they take in its tail.", "The rest of the states lies in shells that aren't named, such as most elements' outer s, or in no orbital, as between the atoms. Most metals' empty p shells aren't projected on, so their neighbours' counts and shares take in part of that weight.", "The remaining notes are on the crystal's structure and ground state.", "r²SCAN can give a metal moments that are too large, or that the real one lacks, and can choose the wrong order."], "structure": {"cell": {"a": 3.363, "c": 6.706}, "sites": [["Zr", "2g", 0, 0, 0.253], ["V", "1c", 0.5, 0.5, 0], ["Zn", "1d", 0.5, 0.5, 0.5]], "relaxed_in": "r²SCAN", "starting_structure": "a calculated one from the Alexandria database"}, "values": {"filled_shells": {"Zr 4d": {"electrons_per_atom": 3.3, "centre_eV": -1.76, "lower_mark_eV": -4.0, "upper_mark_eV": -0.4}, "V 3d": {"electrons_per_atom": 3.8, "centre_eV": -1.82, "lower_mark_eV": -2.6, "upper_mark_eV": -0.9}, "Zn 3d": {"electrons_per_atom": 9.9, "centre_eV": -7.22, "lower_mark_eV": -7.3, "upper_mark_eV": -7.1}}, "states_at_the_fermi_level_per_eV_per_atom": 0.37, "mean_states_per_eV_per_atom_in_ranges_from_the_fermi_level": {"−1.5 to 0 eV": 0.8, "−0.3 to 0 eV": 0.5, "0 to 0.3 eV": 0.72, "0 to 1.5 eV": 0.95}, "shares_at_the_fermi_level_percent": {"Zr 4d": 53, "V 3d": 22, "the rest": 25}, "states_at_the_fermi_level_per_eV_per_atom_of_its_element": {"Zr 4d": 0.4, "V 3d": 0.33, "Zn 3d": 0.006}}, "ground_state": {"method": "r²SCAN", "program": "our DFT code", "energy_above_hull_meV_per_atom": 0, "magnetic_order": "antiferromagnetic"}, "notes_on_the_results": {"notes": ["Within 1.5 eV of the Fermi level the density of states, per eV and atom and averaged over about 0.1 eV, is highest (1.46) at +1.45 eV. Within 1.5 eV of the Fermi level it is lowest (0.34) at −0.05 eV."]}, "run_times": {"this_property": ["Our DFT code, r²SCAN single point with density of states (8 atoms, 384 k-points, 1,960-point k-mesh for the density of states, spin-polarised): 19 s on 16 vCPUs (AMD EPYC)."]}}